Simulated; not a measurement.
{"formula": "ZrV2Pd4As4", "space_group": "Pm", "property": "relaxed structure and formation energy", "method": {"name": "r²SCAN", "program": "dft", "known_error": "On magnetic metals in our tests, it missed measured formation enthalpies by 0.08 eV per atom and volumes by 2% on average. Its competing phases and elements may have used any of our builds. Put on one zero, their energies agreed within 0.13 meV per atom in nine of ten, but about one magnetic run in fifty ended in another state."}, "notes": ["A learned potential took the relaxation's first steps, and DFT finished it. No distortion of lower symmetry was looked for, except any that an order of spins or orbitals brings, so the crystal may be unstable against one.", "The hull is built from a list of measured and predicted phases of these elements, in the same method. Most of those were relaxed by a learned potential and then loosely by DFT, which in a few left the potential's cell as it was.", "In our tests the cohesive energies of 22 transition metals missed by 0.4 eV per atom on average, and a compound carries its elements' errors in proportion.", "The states at the Fermi level are averaged over about 0.1 eV.", "A label such as V1 counts that element's sites, in the structure's order.", "Our list of phases has no other structure of this formula, so none was compared.", "r²SCAN can give a metal moments that are too large, or that the real one lacks, and can choose the wrong order."], "values": {"formation_energy_eV_per_atom": -0.595, "energy_above_hull_meV_per_atom": 68, "cohesive_energy_eV_per_atom": 4.5, "band_gap_eV": 0.0, "states_at_fermi_level_per_eV_per_atom": 0.47, "unenhanced_sommerfeld_coefficient_mJ_per_K2_per_mol_of_atoms": 1.11, "density_g_per_cm3": 8.17, "volume_Å3_per_atom": 16.97, "magnetic_order": "antiferromagnetic", "kind_of_order_is_decided_in_this_method": true, "net_moment_μB_per_formula_unit": 0.0, "dimensions_of_bonding": 3, "is_polar": true, "nearest_neighbours_Å": {"Pd–As": 2.42, "V–As": 2.51, "Zr–As": 2.72}, "neighbours": {"Zr": "5 As (3 at 2.72 and 2 at 2.91 Å), 6 Pd at 2.91 to 3.07 Å and 2 V at 3.50 Å [1 more As at 3.79 Å]", "V1": "5 As (1 at 2.67, 2 at 2.71 and 2 at 2.87 Å), 6 Pd at 2.83 to 3.15 Å, 2 V at 3.23 and 3.31 Å and 2 Zr at 3.50 Å", "V2": "5 As (1 at 2.51, 2 at 2.62 and 2 at 2.78 Å), 6 Pd (2 at 2.95, 3 at 2.97 and 1 at 3.08 Å) and 2 V at 3.23 and 3.31 Å", "Pd1 and Pd2": "4 As at 2.42 to 2.66 Å, 4 V at 2.90 to 2.97 Å, 2 Pd at 2.82 to 2.92 Å and 1 Zr at 2.91 to 3.07 Å", "Pd3": "4 As (2 at 2.49, 1 at 2.53 and 1 at 2.70 Å), 2 Pd at 2.82 Å, 2 V at 2.83 and 3.08 Å and 2 Zr at 3.00 Å [PdAs₄ tetrahedron, angles 96 to 115°]", "Pd4": "4 As (1 at 2.48, 1 at 2.52 and 2 at 2.55 Å), 2 Pd at 2.92 Å, 2 Zr at 2.94 Å and 2 V at 2.97 and 3.15 Å", "As1": "4 Pd (1 at 2.46, 2 at 2.49 and 1 at 2.66 Å) and 4 V (2 at 2.62 and 2 at 2.87 Å)", "As2": "4 Pd (1 at 2.42, 2 at 2.55 and 1 at 2.60 Å), 4 V (2 at 2.71 and 2 at 2.78 Å) and 1 Zr at 2.72 Å", "As3": "4 Pd (2 at 2.48, 1 at 2.52 and 1 at 2.53 Å), 1 V at 2.67 Å and 2 Zr at 2.72 Å", "As4": "4 Pd (1 at 2.48, 2 at 2.52 and 1 at 2.70 Å), 1 V at 2.51 Å and 2 Zr at 2.91 Å"}, "shortest_distances_of_other_pairs_Å": {"Zr–Zr": 3.94}, "lowest_mixture_of_other_formulas": [{"formula": "VAs", "space_group": "Cmcm", "share_of_atoms": 0.364, "formation_energy_eV_per_atom": -0.658, "structure_is_from": "the Materials Project"}, {"formula": "Zr3Pd4As4", "space_group": "Pm", "share_of_atoms": 0.259, "formation_energy_eV_per_atom": -0.934, "structure_is_from": "OQMD"}, {"formula": "Pd5As2", "space_group": "P6_3", "share_of_atoms": 0.236, "formation_energy_eV_per_atom": -0.376, "structure_is_by_analogy": true}, {"formula": "ZrPd5As", "space_group": "P4/mmm", "share_of_atoms": 0.141, "formation_energy_eV_per_atom": -0.662, "structure_is_from": "Alexandria"}], "energy_above_that_mixture_meV_per_atom": 68}, "structure": {"cell": {"a": 6.28, "b": 3.94, "c": 7.544, "beta": 90.5}, "sites": [["Zr", "1a", 0, 0, 0], ["V", "1b", 0.0805, 0.5, 0.3777], ["V", "1b", 0.5751, 0.5, 0.5006], ["Pd", "1a", 0.3845, 0, 0.2542], ["Pd", "1a", 0.8973, 0, 0.6234], ["Pd", "1b", 0.1845, 0.5, 0.744], ["Pd", "1b", 0.6846, 0.5, 0.1191], ["As", "1a", 0.3162, 0, 0.5743], ["As", "1a", 0.7926, 0, 0.3143], ["As", "1b", 0.287, 0.5, 0.0698], ["As", "1b", 0.7606, 0.5, 0.797]], "relaxed_in": "r²SCAN", "before_relaxation": {"source": "a calculated one from the Open Quantum Materials Database", "space_group": "Pm", "cell": {"a": 6.244, "b": 3.918, "c": 7.617, "beta": 90.63}, "sites": [["Zr", "1a", 0, 0, 0], ["V", "1b", 0.085, 0.5, 0.3745], ["V", "1b", 0.5757, 0.5, 0.5021], ["Pd", "1a", 0.3936, 0, 0.2551], ["Pd", "1a", 0.9006, 0, 0.6279], ["Pd", "1b", 0.1877, 0.5, 0.7448], ["Pd", "1b", 0.6881, 0.5, 0.1215], ["As", "1a", 0.3259, 0, 0.5733], ["As", "1a", 0.8054, 0, 0.3192], ["As", "1b", 0.2869, 0.5, 0.071], ["As", "1b", 0.749, 0.5, 0.797]]}}, "notes_on_the_results": {"notes": ["Through its 5 As, Zr shares edges with 2 Zr, 2 V and 6 Pd, and corners with 4 V and 8 Pd. Through its 5 As, V1 shares edges with 2 Zr, 4 V and 6 Pd, and corners with 4 V (V–As–V 137 to 139°) and 8 Pd. Through its 5 As, V2 shares edges with 4 V and 6 Pd, and corners with 4 Zr, 4 V (V–As–V 137 to 139°) and 8 Pd. Through their 4 As, Pd1 and Pd2 each share edges with 1 Zr, 4 V and 2 Pd, and corners with 3 Zr, 2 V and 8 Pd (Pd–As–Pd 103 to 129°). Through its 4 As, Pd3 shares edges with 2 Zr, 2 V and 2 Pd, and corners with 6 V and 8 Pd (Pd–As–Pd 104 to 127°). Through its 4 As, Pd4 shares edges with 2 Zr, 2 V and 2 Pd, and corners with 2 Zr, 6 V and 8 Pd (Pd–As–Pd 101 to 129°).", "The formation energy is relative to ω-Zr (lower in r²SCAN than its usual form), bcc V, fcc Pd (ferromagnetic in r²SCAN, unlike the real metal; the moments lower that metal by about 10 meV per Pd atom) and black As (not its usual form)."]}, "run_times": {"relaxation_and_ground_state": ["The learned potential PET-OMat, first guess at the structure, which DFT may not use (11 atoms): 10 s on 4 vCPUs (AMD EPYC).", "r²SCAN single point, 2 runs (11 atoms): 32 s (48 k-points, spin-polarised) and 55 s (240 k-points, light settings) on 4 vCPUs (Intel Xeon).", "r²SCAN single point, 22 runs (spin-polarised): from 19 s (22 atoms, 120 k-points, light settings) to 3.0 min (22 atoms, 240 k-points) on 16 vCPUs, summing to 23 min.", "r²SCAN relaxation, 2 runs (spin-polarised): 2.0 min (11 atoms, 200 k-points, 7 steps) and 2.4 min (22 atoms, 120 k-points, 6 steps) on 16 vCPUs (Intel Xeon).", "r²SCAN single point with band energies (22 atoms, 240 k-points, bands at 179 k-points, spin-polarised): 4.6 min on 16 vCPUs (Intel Xeon).", "Together these used 8.5 vCPU-hours."]}}